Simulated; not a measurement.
{"material": "amorphous La₆₁Si₃₉ oxide", "family": "amorphous high-κ oxides", "design": {"base": "La", "second": "Si", "second_percent": 39, "third": null, "third_percent": 0, "fourth": null, "fourth_percent": 0, "nitrogen": 0}, "nominal_atomic_percent": {"La": 22.63, "O": 62.89, "Si": 14.47}, "method": "One cell of this glass, which learned potentials quenched from the melt and DFT then relaxed. One cell's values scatter about the glass's. Springs kept the hot anions from pairing. So fast a quench leaves more disorder than a real glass has, and the composition may really crystallise or unmix. VASP then calculated the cells in r²SCAN+rVV10 at one k-point, without spin. A cell counts as relaxed if no force is over 0.15 eV/Å. A learned potential proposes how the ions follow a strain or a field, and directions in which it slides are pinned. That can leave one cell's modulus a fifth too high. The moduli are Voigt's averages, an upper bound. Neighbours are counted within 1.32 times the cation's usual distance to its three nearest anions, and their means are over the cations. The mean bond length averages each kind of bond's median. The formation energy is from the elements' crystals and molecules, whose runs had their own cutoff and k-meshes, with no correction. The electrons' responses are plain r²SCAN's. The spectrum is of independent electrons on a finer mesh, with the empty bands raised by HSE06's shift. Tauc's line is fitted where α is 30,000 to 200,000 per cm, and no gap is given where it ends well below the cells' lowest transitions. The index is at 633 nm, from ε∞ in a finite field, with that spectrum's dispersion.", "check_against_measurements": {"summary": "Against measurements on dense films and bulk glasses of oxides and oxynitrides, this method's mean error, and its root-mean-square error in a change, were: density 1% low and 5% (45 cases); Young's modulus 18% low and 21% (29 cases); index 1% high and 3% (34 cases); dielectric constant κ 3% low and 37% (76 cases); Tauc gap 13% low and 23% (31 cases, and 1 with no value). Over amorphous materials of all sorts, they were 1% high and 2% for 50 bond lengths, and 1% high and 13% for 53 coordination numbers. No formation energy or thermal conductivity was compared.", "properties": {"density": {"bar": "met", "least_change_taken_as_resolved": "12%"}, "Young's modulus": {"bar": "missed, with an error in a change of 21% (23% among films), against a bar of 11% and 64% for predicting no change", "least_change_taken_as_resolved": "26%"}, "refractive index": {"bar": "missed, with an error in a change of 4.1% among films, against a bar of 3.5% and 19% for predicting no change", "least_change_taken_as_resolved": "7%"}, "dielectric constant κ": {"bar": "missed, with an error in a change of 37% (45% among films), against a bar of 15% and 90% for predicting no change", "least_change_taken_as_resolved": "57%"}, "Tauc gap": {"bar": "missed, with an error in a change of 23%, against a bar of 9% and 39% for predicting no change", "least_change_taken_as_resolved": "26%"}, "mean bond length": {"bar": "missed, with an error in a change of 2.7% among films, against a bar of 2% and 22% for predicting no change", "least_change_taken_as_resolved": "4%"}, "mean coordination number": {"bar": "missed, with an error in a change of 13% (15% among films), against a bar of 10% and 69% for predicting no change", "least_change_taken_as_resolved": "17%"}}}, "atoms_in_the_cell": {"La": 22, "O": 61, "Si": 14}, "density_g_per_cm3": 5.227, "youngs_modulus_gpa": 88.58, "mean_coordination": 6.167, "mean_bond_length_angstrom": 2.292, "formation_energy_ev_per_atom": -3.53, "bulk_modulus_gpa": 88.221, "shear_modulus_gpa": 33.234, "failures": [], "structure_from_the_learned_potential": {"cubic_cell_side_angstrom": 11.25, "positions_angstrom": {"La": [[0.806, 3.903, 6.962], [3.713, 3.416, 1.797], [8.883, 10.634, 3.475], [8.589, 7.975, 9.039], [1.256, 6.642, 9.216], [3.741, 5.944, 5.538], [0.012, 7.185, 5.206], [3.641, 8.687, 10.97], [6.451, 10.671, 10.589], [0.407, 9.023, 1.292], [5.119, 10.925, 3.473], [4.218, 3.268, 9.131], [6.624, 3.471, 3.981], [3.774, 9.674, 7.235], [9.885, 4.909, 1.846], [6.414, 5.676, 0.09], [0.372, 10.328, 9.087], [7.579, 4.77, 7.252], [7.035, 0.609, 6.525], [0.869, 2.832, 10.62], [6.82, 7.91, 5.409], [0.929, 0.504, 4.373]], "O": [[2.121, 8.921, 8.984], [3.04, 10.348, 4.563], [2.854, 0.953, 2.368], [3.566, 3.678, 4.259], [0.667, 9.395, 3.87], [8.485, 1.138, 1.308], [5.492, 5.127, 2.487], [10.664, 0.65, 10.903], [4.912, 9.946, 9.269], [6.649, 2.603, 8.239], [2.37, 1.857, 5.859], [2.364, 7.819, 4.953], [8.284, 5.606, 9.73], [10.967, 2.444, 5.078], [1.597, 10.888, 6.912], [8.03, 6.947, 7.097], [0.464, 6.523, 2.62], [9.006, 3.069, 9.498], [8.048, 6.703, 1.696], [1.992, 10.603, 0.171], [2.708, 8.871, 2.351], [7.142, 0.656, 4.209], [5.091, 1.907, 5.4], [5.65, 10.049, 5.692], [10.602, 4.844, 10.809], [10.656, 2.692, 1.281], [3.669, 6.78, 9.411], [3.58, 3.819, 6.816], [9.879, 11.013, 5.692], [10.782, 8.454, 10.156], [1.449, 6.067, 6.722], [4.723, 4.138, 11.153], [9.177, 8.628, 4.998], [7.067, 9.183, 2.69], [8.104, 9.7, 7.168], [1.895, 4.304, 9.174], [10.32, 4.963, 8.234], [7.829, 3.817, 1.063], [4.884, 7.433, 7.119], [10.777, 0.238, 2.285], [1.767, 7.054, 0.404], [7.686, 8.839, 0.084], [9.506, 8.862, 1.979], [1.144, 1.768, 8.314], [6.028, 2.058, 1.998], [4.527, 10.889, 0.816], [1.576, 4.489, 1.248], [10.601, 8.792, 7.227], [3.711, 0.954, 7.93], [8.397, 2.939, 5.872], [3.122, 6.026, 2.579], [6.192, 7.492, 9.534], [5.538, 5.2, 8.484], [6.84, 1.977, 10.742], [3.035, 1.809, 11.179], [8.018, 0.535, 8.987], [6.241, 5.244, 5.421], [10.251, 4.906, 5.339], [4.964, 7.346, 3.927], [8.985, 3.519, 3.486], [5.01, 7.335, 1.166]], "Si": [[4.708, 6.571, 2.546], [10.169, 1.178, 1.091], [2.307, 9.046, 3.894], [3.752, 2.776, 5.585], [7.712, 2.069, 9.327], [8.008, 8.329, 1.605], [9.492, 9.567, 6.327], [1.731, 6.048, 1.69], [9.562, 4.644, 9.613], [5.079, 6.755, 8.618], [7.306, 2.308, 1.047], [2.227, 1.05, 7.355], [9.678, 3.411, 4.947], [3.058, 0.415, 0.825]]}}, "structure_relaxed_by_dft": {"cubic_cell_side_angstrom": 11.202, "positions_angstrom": {"La": [[0.812, 3.868, 6.894], [3.716, 3.457, 1.768], [8.924, 10.634, 3.558], [8.623, 7.866, 9.038], [1.279, 6.584, 9.202], [3.689, 5.938, 5.476], [11.15, 7.193, 5.203], [3.597, 8.663, 10.901], [6.47, 10.48, 10.446], [0.371, 8.995, 1.267], [5.2, 10.774, 3.4], [4.245, 3.244, 9.091], [6.583, 3.455, 3.97], [3.736, 9.613, 7.151], [9.859, 4.862, 1.851], [6.407, 5.688, 0.107], [0.375, 10.295, 9.032], [7.572, 4.709, 7.221], [7.025, 0.589, 6.498], [0.866, 2.821, 10.55], [6.797, 7.824, 5.437], [1.153, 0.706, 4.001]], "O": [[2.11, 8.83, 8.923], [3.069, 10.376, 4.495], [2.811, 1.023, 2.253], [3.557, 3.647, 4.23], [0.642, 9.523, 3.885], [8.417, 1.113, 1.276], [5.472, 5.151, 2.489], [10.584, 0.643, 10.781], [4.837, 9.883, 9.185], [6.638, 2.555, 8.196], [2.376, 1.861, 5.825], [2.309, 7.865, 4.967], [8.253, 5.541, 9.691], [10.947, 2.373, 4.948], [1.603, 10.804, 6.899], [8.191, 6.821, 7.018], [0.437, 6.533, 2.644], [8.952, 2.985, 9.546], [8.028, 6.641, 1.794], [1.988, 10.603, 0.1], [2.641, 8.866, 2.342], [7.11, 0.662, 4.141], [5.14, 1.977, 5.449], [5.648, 9.979, 5.642], [10.577, 4.827, 10.757], [10.624, 2.65, 1.267], [3.689, 6.728, 9.418], [3.545, 3.856, 6.793], [9.409, 11.061, 5.905], [10.748, 8.41, 10.173], [1.404, 6.059, 6.689], [4.737, 4.161, 11.11], [9.117, 8.646, 5.055], [7.06, 9.16, 2.735], [7.886, 9.485, 7.297], [1.905, 4.271, 9.124], [10.259, 4.792, 8.18], [7.779, 3.781, 1.007], [4.852, 7.368, 7.087], [10.73, 0.198, 2.19], [1.764, 7.026, 0.416], [7.73, 8.733, 0.145], [9.501, 8.786, 2.12], [1.107, 1.761, 8.25], [5.952, 2.076, 2.003], [4.539, 10.857, 0.762], [1.535, 4.476, 1.294], [10.473, 8.849, 7.305], [3.695, 0.977, 7.887], [8.406, 2.927, 5.838], [3.107, 6.031, 2.599], [6.208, 7.507, 9.483], [5.575, 5.177, 8.487], [6.73, 1.886, 10.686], [3.067, 1.85, 11.04], [7.999, 0.47, 8.96], [6.203, 5.253, 5.404], [10.268, 4.867, 5.199], [4.923, 7.395, 3.919], [8.92, 3.449, 3.425], [4.997, 7.37, 1.168]], "Si": [[4.689, 6.597, 2.544], [10.088, 1.153, 1.024], [2.256, 9.083, 3.892], [3.764, 2.784, 5.588], [7.666, 1.997, 9.312], [8.014, 8.273, 1.689], [9.28, 9.538, 6.445], [1.705, 6.042, 1.718], [9.516, 4.553, 9.588], [5.085, 6.727, 8.598], [7.221, 2.276, 1.02], [2.207, 1.034, 7.304], [9.662, 3.362, 4.867], [3.086, 0.451, 0.718]]}}, "run_times": ["melt and quench on the learned potential PET-MAD-S 1.6 (with VASP's single points, to correct its pressure), 6 runs (97 atoms): 7,236 to 8,471 s each on 4 vCPUs (AMD EPYC).", "r²SCAN+rVV10 relaxation in VASP, 6 runs (97 atoms): 580 to 2,068 s each on 16 vCPUs (AMD EPYC, Intel Xeon).", "r²SCAN response to a field in VASP, 4 runs (97 atoms): 1,646 to 3,137 s each on 16 vCPUs (AMD EPYC, Intel Xeon).", "r²SCAN+rVV10 force constants in VASP, 4 runs (97 atoms): 828 to 1,631 s each on 16 vCPUs (AMD EPYC).", "r²SCAN+rVV10 elastic constants in VASP, 6 runs (97 atoms): 1,251 to 2,744 s each on 16 vCPUs (AMD EPYC, Intel Xeon).", "HSE06 levels in VASP, 4 runs (97 atoms): 268 to 421 s each on 16 vCPUs (AMD EPYC, Intel Xeon).", "r²SCAN optical spectrum in VASP, 4 runs (97 atoms): 1,192 to 1,765 s each on 16 vCPUs (AMD EPYC)."]}